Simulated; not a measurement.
{"formula": "Sc8NiAu2", "space_group": "C2/m", "property": "Mössbauer parameters", "of": {"nucleus": "197Au"}, "method": {"name": "r²SCAN", "program": "dft", "known_error": "Those of linear gold(I) were 11 to 38% too small, and those of square-planar gold(III) up to 1.9 mm/s off, most of all where the measured one is near zero. These runs use the DFT code's usual PAW data, as the ground state did."}, "notes": ["The hyperfine field rests on the calculated magnetic order, leaves out its orbital and dipolar parts, which can be as large, and isn't given as a value. It has hardly been tested at this nucleus, and may be several times off.", "Spin–orbit coupling is left out, which can move the gradients at and beside Au. In our tests it moved some heavy elements' by next to nothing, and Bi's in Bi₂Se₃ by over half.", "The gradients are those of the magnetic state, whose order, uneven filling of the orbitals or slight distortion can give a site a gradient or an asymmetry that the structure's symmetry forbids.", "The line was fitted to shifts from −1.47 to +2.45 mm/s, so one outside that range may be further off.", "The remaining notes are on the crystal's structure and ground state.", "r²SCAN can give a metal moments that are too large, or that the real one lacks, and can choose the wrong order."], "caution": "The crystal's structure or ground state is in some doubt; see the notes after the results.", "values": {"sites": {"Au": {"isomer_shift_mm_per_s": null, "quadrupole_splitting_mm_per_s": -2.16, "Vzz_1e21_V_per_m2": -19.6, "asymmetry": 0.49, "Vzz_axis": "along b", "contact_hyperfine_field_T": null}}}, "structure": {"cell": {"a": 16.003, "b": 4.784, "c": 6.355, "beta": 108.24}, "sites": [["Sc", "4i", 0.0923, 0, 0.4407], ["Sc", "4i", 0.1595, 0, 0.9612], ["Sc", "4i", 0.3006, 0, 0.7033], ["Sc", "4i", 0.4747, 0, 0.2143], ["Ni", "2a", 0, 0, 0], ["Au", "4i", 0.3162, 0, 0.2926]], "relaxed_in": "r²SCAN", "starting_structure": "a guess, made by putting other elements into a known structure and scaling its cell"}, "ground_state": {"method": "r²SCAN", "program": "dft", "energy_above_hull_meV_per_atom": 28, "magnetic_order": "ferromagnetic", "kind_of_order_is_decided_in_this_method": false}, "notes_on_the_results": {"notes": ["The parameters are for atoms at rest. Velocities are for the γ ray of 77.3 keV. The splitting has the sign of eQVzz, for the ground level's tabulated quadrupole moment Q of +547 mb (Stone, IAEA, INDC(NDS)-0833, 2021).", "At Au the isomer shift comes out as +6.21 mm/s.", "At Au the calculation gives a contact hyperfine field of −4.3 T, counted as positive along the crystal's net spin moment.", "By Löwdin's projections in the DFT code, Au's d orbitals hold 9.48 electrons, and dxy + dx²−y² − (dxz + dyz)/2 − dz² is +0.01, with z along the axis of Vzz. These counts move charge from anions to cations, so they compare only between sites with like neighbours, and to about 0.03 electron. A positive imbalance makes Vzz more positive, but uneven p orbitals, which aren't counted, often outweigh it.", "The isomer shift is against a source in Pt, from the density at the nucleus by a straight line that is fitted to the measured shifts of 12 sites. It misses those by nearly a fifth of their range, so the shift isn't given as a value.", "The remaining notes are on the crystal's structure and ground state.", "The magnetic order is undecided, since the lowest states are too close to rank with confidence."]}, "run_times": {"this_property": ["r²SCAN single point with electric field gradients (11 atoms, 972 k-points, spin-polarised): 5.4 min on 16 vCPUs (Intel Xeon).", "r²SCAN single point with electric field gradients on a coarser k-mesh as a check (11 atoms, 432 k-points, spin-polarised): 77 s on 16 vCPUs (Intel Xeon).", "r²SCAN single point (11 atoms, 432 k-points, spin-polarised): 2.5 min on 16 vCPUs (Intel Xeon).", "Together these used 2.5 vCPU-hours."]}}